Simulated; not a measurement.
{"formula": "La4IrPtAu2", "space_group": "P2/m", "property": "relaxed structure and formation energy", "method": {"name": "r²SCAN", "program": "our DFT code", "known_error": "On alloys and other crystals with few anions or none in our tests, it missed measured formation enthalpies by 0.05 eV per atom and volumes by 1.5% on average. Its competing phases and elements may have used any of our builds. Put on one zero, their energies agreed within 0.13 meV per atom in nine of ten, but about one magnetic run in fifty ended in another state."}, "notes": ["A learned potential took the relaxation's first steps, and DFT finished it. No distortion of lower symmetry was looked for, except any that an order of spins or orbitals brings, so the crystal may be unstable against one.", "The values with spin–orbit coupling rest on a further run, with no atom moved. All the others leave it out. In our tests on six compounds, our DFT code and VASP differed by 0.01 eV per atom on average in the coupling's effect on the formation energy.", "The hull is built from a list of measured and predicted phases of these elements, in the same method. Most of those were relaxed by a learned potential and then loosely by DFT, which in a few left the potential's cell as it was.", "In our tests the cohesive energies of 22 transition metals missed by 0.4 eV per atom on average, and a compound carries its elements' errors in proportion.", "The states at the Fermi level are averaged over about 0.1 eV.", "A label such as La1 counts that element's sites, in the structure's order.", "The formation energy is relative to double hcp La, fcc Ir, fcc Pt and fcc Au.", "Our list of phases has no other structure of this formula, so none was compared."], "structure": {"cell": {"a": 7.391, "b": 4.272, "c": 7.576, "beta": 109}, "sites": [["La", "2m", 0.2508, 0, 0.7741], ["La", "2n", 0.2348, 0.5, 0.2235], ["Ir", "1a", 0, 0, 0], ["Pt", "1e", 0.5, 0.5, 0], ["Au", "1f", 0, 0.5, 0.5], ["Au", "1g", 0.5, 0, 0.5]], "relaxed_in": "r²SCAN", "before_relaxation": {"source": "a calculated one from the Alexandria database", "space_group": "P2/m", "cell": {"a": 7.419, "b": 4.277, "c": 7.6, "beta": 108.86}, "sites": [["La", "2m", 0.2511, 0, 0.7744], ["La", "2n", 0.235, 0.5, 0.2237], ["Ir", "1a", 0, 0, 0], ["Pt", "1e", 0.5, 0.5, 0], ["Au", "1f", 0, 0.5, 0.5], ["Au", "1g", 0.5, 0, 0.5]]}}, "values": {"formation_energy_eV_per_atom": -0.961, "energy_above_hull_meV_per_atom": 32, "cohesive_energy_eV_per_atom": 5.38, "band_gap_eV": 0.0, "states_at_fermi_level_per_eV_per_atom": 0.54, "unenhanced_sommerfeld_coefficient_mJ_per_K2_per_mol_of_atoms": 1.28, "density_g_per_cm3": 9.81, "volume_Å3_per_atom": 28.27, "magnetic_order": "none", "formation_energy_with_spin_orbit_eV_per_atom": -0.935, "band_gap_with_spin_orbit_eV": 0.0, "states_at_fermi_level_with_spin_orbit_per_eV_per_atom": 0.55, "dimensions_of_bonding": 3, "is_polar": false, "nearest_neighbours_Å": {"La–Ir": 2.9, "La–Pt": 2.97, "La–Au": 3.13}, "neighbours": {"La1": "1 Ir at 2.90 Å, 2 Pt at 2.97 Å and 3 Au (2 at 3.13 and 1 at 3.19 Å)", "La2": "2 Ir at 2.92 Å, 1 Pt at 2.98 Å and 3 Au (1 at 3.13 and 2 at 3.18 Å)", "Ir": "6 La (2 at 2.90 and 4 at 2.92 Å) [octahedron, angles 86 to 94°]", "Pt": "6 La (4 at 2.97 and 2 at 2.98 Å) [octahedron, angles 86 to 94°]", "Au1": "6 La at 3.13 Å [octahedron, angles 84 to 96°]", "Au2": "6 La (4 at 3.18 and 2 at 3.19 Å) [octahedron, angles 84 to 96°]"}, "shortest_distances_of_other_pairs_Å": {"La–La": 3.98}, "lowest_mixture_of_other_formulas": [{"formula": "La2IrAu", "space_group": "C2/m", "share_of_atoms": 0.5, "formation_energy_eV_per_atom": -0.896, "structure_is_from": "our own calculations"}, {"formula": "La2PtAu", "space_group": "Pmma", "share_of_atoms": 0.5, "formation_energy_eV_per_atom": -1.089, "structure_is_from": "our own calculations"}], "energy_above_that_mixture_meV_per_atom": 32}, "notes_on_the_results": {"notes": ["No lower state came from starting with parallel spins."]}, "run_times": {"relaxation_and_ground_state": ["The learned potential PET-MAD, first guess at the structure, which DFT may not use (8 atoms): 20 s on 4 vCPUs (AMD EPYC).", "Our DFT code, r²SCAN single point, 4 runs (8 atoms): from 14 s (128 k-points, light settings) to 29 s (128 k-points, spin-polarised, light settings) on 4 vCPUs (AMD EPYC), summing to 86 s.", "Our DFT code, r²SCAN single point (8 atoms, 384 k-points): 11 s on 16 vCPUs (AMD EPYC).", "Our DFT code, r²SCAN relaxation (8 atoms, 168 k-points, 4 steps): 14 s on 16 vCPUs (AMD EPYC).", "Our DFT code, r²SCAN single point with band energies (8 atoms, 224 k-points, bands at 311 k-points): 19 s on 16 vCPUs (AMD EPYC).", "Our DFT code, r²SCAN single point with density of states (8 atoms, 80 k-points, 640-point k-mesh for the density of states): 13 s on 16 vCPUs (AMD EPYC).", "Our DFT code, r²SCAN+SOC single point with density of states (8 atoms, 80 k-points, 640-point k-mesh for the density of states): 54 s on 16 vCPUs (AMD EPYC).", "Together these used 37 vCPU-minutes."]}}